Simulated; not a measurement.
{"formula": "Ba3LaRh2O9", "space_group": "P-3m1", "property": "orbital make-up of the electronic states", "method": {"name": "r²SCAN, with Löwdin's projections of the states", "program": "our DFT code", "known_error": "In our tests on 61 crystals, our DFT code and VASP agreed within 0.05 eV on a centre and 1 point on a share nine times in ten, but another choice of orbitals often changes a share by 10 to 60% of itself, and typically moves a centre by 0.1 eV, or by 0.3 for an early metal's d and 0.7 for a metal's p."}, "notes": ["Our DFT code projects the states on free atoms' orbitals, made orthogonal by Löwdin's method, and our own script averages over energy, so counts and shares are approximate.", "A shell's centre is the mean energy of the middle 80% of its filled states, over all its element's atoms, and its marks are the means around their 10% and 90% points. Its count includes its share of the bonds, so a formally empty shell has one too.", "What a shell has below the lowest energy that is counted, as in the 2s bands of N, O and F, is left out, so its count can be short.", "Energies are from the Fermi level, and states are counted down to −12 eV, or −17 for Ba 5p. A shell may have gaps between its marks, so its centre is a mean and needn't be a level. Weight in a distant band can pull a mark far out, and the centre too.", "Densities of states are of both spins, and are converged to about 5%, except beside narrow peaks and in dips. Those at the Fermi level are averaged over about 0.1 eV, so beside a steep edge they take in its tail.", "The rest of the states lies in shells that aren't named, such as most elements' outer s, or in no orbital, as between the atoms. Most metals' empty p shells aren't projected on, so their neighbours' counts and shares take in part of that weight.", "The empty d shell of Ba is projected on for the shares, and not for the counts.", "The d shells of Ba and La are wide enough to take in part of the neighbours' states, so their weight in the filled states and at the Fermi level can be too high.", "The f shell of La is empty in the free atom, so its count is mixed in from other states, and its weight in the filled states and at the Fermi level depends much on the projection.", "These states are calculated without spin–orbit coupling, which would split Ba 5p.", "The remaining notes are on the crystal's structure and ground state.", "Without a U, r²SCAN can turn an insulating oxide or halide with moments into a metal.", "r²SCAN can give a metal moments that are too large, or that the real one lacks, and can choose the wrong order."], "caution": "The crystal's structure or ground state is in some doubt; see the notes after the results.", "structure": {"cell": {"a": 5.872, "c": 7.363}, "sites": [["Ba", "1a", 0, 0, 0], ["Ba", "2d", "1/3", "2/3", 0.31], ["La", "1b", 0, 0, 0.5], ["Rh", "2d", "1/3", "2/3", 0.8473], ["O", "3e", 0.5, 0, 0], ["O", "6i", 0.1801, 0.8199, 0.6921]], "relaxed_in": "r²SCAN", "starting_structure": "a calculated one from the Alexandria database"}, "values": {"filled_shells": {"Ba 5p": {"electrons_per_atom": 5.9, "centre_eV": -11.8, "lower_mark_eV": -12.1, "upper_mark_eV": -10.9}, "La 5d": {"electrons_per_atom": 1.4, "centre_eV": -3.48, "lower_mark_eV": -6.7, "upper_mark_eV": -1.5}, "La 4f": {"electrons_per_atom": 0.3, "centre_eV": -2.53, "lower_mark_eV": -4.7, "upper_mark_eV": -1.0}, "Rh 4d": {"electrons_per_atom": 6.8, "centre_eV": -4.02, "lower_mark_eV": -6.3, "upper_mark_eV": -0.6}, "O 2p": {"electrons_per_atom": 4.9, "centre_eV": -3.0, "lower_mark_eV": -5.7, "upper_mark_eV": -1.2}}, "states_at_the_fermi_level_per_eV_per_atom": 0.33, "mean_states_per_eV_per_atom_in_ranges_from_the_fermi_level": {"−1.5 to 0 eV": 0.46, "−0.3 to 0 eV": 0.23, "0 to 0.3 eV": 0.53, "0 to 1.5 eV": 0.15}, "shares_at_the_fermi_level_percent": {"Rh 4d": 52, "O 2p": 40, "Ba 5d": 4, "La 5d": 1, "the rest": 2}, "states_at_the_fermi_level_per_eV_per_atom_of_its_element": {"Ba 5d": 0.074, "La 5d": 0.033, "La 4f": 0.022, "Rh 4d": 1.29, "O 2p": 0.22}}, "ground_state": {"method": "r²SCAN", "program": "our DFT code", "energy_above_hull_meV_per_atom": 8, "magnetic_order": "ferromagnetic"}, "notes_on_the_results": {"notes": ["Within 1.5 eV of the Fermi level the density of states, per eV and atom and averaged over about 0.1 eV, is highest (0.80) at −0.70 eV. It stays above half of that from −1.03 to −0.53 eV. Unaveraged, it is under 0.002, as in a gap or a very light band, from about +0.47 to +1.17 eV.", "The remaining notes are on the crystal's structure and ground state.", "The Rh ions lie on a symmetry axis and, by a rough count from the net moment, may have their d level partly filled. Uniform strains that split it led to no clearly lower state, but no run started from a Jahn–Teller distortion that alternates from ion to ion. So r²SCAN could have missed a gap that needs such a distortion, or an order of the orbitals or charges.", "The ground state leaves out spin–orbit coupling, which is strong on Rh, and can change or remove the moments, and with them the order and any gap."]}, "run_times": {"this_property": ["Our DFT code, r²SCAN single point with density of states, 2 runs (15 atoms, 245 k-points, 1,521-point k-mesh for the density of states, spin-polarised): 54 to 57 s each on 16 vCPUs (AMD EPYC).", "Of these, the runs added for the analysis of the shells (methods run: r²SCAN) used 15 vCPU-minutes.", "Of these, the runs added for the analysis of the Fermi level (methods run: r²SCAN) used 14 vCPU-minutes.", "A calculation may also rest on runs that weren't added for it."]}}